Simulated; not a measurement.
{"step": "CH2CHCH(CH2)O* + O* → CH2CCH(CH2)O* + OH*", "face": "Ir(100)", "about": "Part of a network of reactions for the thermal atomic layer deposition of Ir on itself. The slab was cut from the crystal at rev-vdW-DF2's lattice (a = 3.859 Å), and is 7.7 Å thick, with its lowest 60% of atoms held. In rev-vdW-DF2 its surface energy is 22% above that of the lowest face that was tried, (111). In rev-vdW-DF2's tests of this slab with Cl, CO and an adatom, a finer k-mesh than the energies' moved an energy of adsorption by up to 0.009 eV (0.5%), a wider cell (where the site was the same) by 0.02 eV (0.9%), and more held layers by 0.06 eV (3.3%), where the percentages are of those energies' mean size. This face is as it was cut. A real clean Ir(100) takes on a denser, nearly hexagonal top layer, which many adsorbates undo, and which wasn't calculated.", "method": "Plane-wave PAW DFT in our DFT code. rev-vdW-DF2 made the structures and vibrations, from starts that learned potentials proposed, and r²SCAN+rVV10, optB88-vdW and RPBE are single points on those structures. optB88-vdW is close kin to rev-vdW-DF2, so their agreement shows little, and RPBE has no dispersion, so it binds large fragments too weakly. A star marks what is adsorbed. Each fragment is alone in its cell on a clean face, where a film that grows is crowded and rough. Energies are electronic, with no zero-point energy unless they say so. The slab is Ir80, with its lowest 48 atoms held, in a cell of 1.19 nm² by 25 Å, with a dipole correction. Its k-mesh is 2×2 shifted for structures and 3×3 shifted for energies, which are extrapolated from a Gaussian smearing of 0.2 eV. Each energy had a search for lower electronic states. rev-vdW-DF2's also tested for a magnet, and the other methods have spin only where it found one. Wavenumbers are with the slab held still, so by the reduced mass the stretch of a bond to one of its atoms is too low, by up to about half where that atom is much the lighter. Reactants and products are each at their lowest found, and apart, from runs that aren't among those timed here. Atoms count as bonded within 1.22 times the sum of their covalent radii plus 0.1 Å, and hollows of different stacking aren't told apart.", "search": "The learned potential PET-MAD began 18 scans and 40 guesses with the bonds half made, and refined the lowest, which it also tried at 24 other places. Another learned potential climbed from 32 copies of the lowest tops. DFT tried 2 of the lowest paths, and a lower one may exist. Moves between sites and conformers are taken to be faster than the step. One calculator jumped between all these structures, which is the likely cause of any warning on its trajectory's energy.", "known_errors": ["Against 15 barriers of small molecules on Ru, Rh, Ir and NiAl, derived from measurements (three are those of functionals that match molecular beams, one of them RPBE), the mean absolute error was 0.41 eV (46% of the mean size) in rev-vdW-DF2, 0.50 (55%) in r²SCAN+rVV10, 0.35 (39%) in optB88-vdW and 0.16 (18%) in RPBE. On average rev-vdW-DF2 put the 7 from the gas 0.56 eV (77%) too low, the 5 splittings on the surface 0.29 eV (31%) too low and the 3 recombinations 0.28 eV (22%) too high. In rev-vdW-DF2, 29 differences between them of over 0.2 eV (0.87 on average) were 58% off, and 86% had the right sign. So rev-vdW-DF2 missed our pass mark (0.2 eV and 25%, with differences under 50% off and 85% right in sign). RPBE met it. Trends between faces are barely tested. No measured case had a halogen, a precursor or a large ligand, or was on Mo or a silicide.", "A random 162 steps were searched again on PET-MAD alone, about three times as hard and from another seed. In rev-vdW-DF2 its top was over 0.1 eV lower (about 14% of a typical barrier) in 24, and that much higher in 11. Only 10 of the lower ones were converged saddles that lead to the products, and those were at most 0.5 eV lower.", "As a test of the program alone, VASP made r²SCAN+rVV10 single points on the same structures for 1099 steps of smaller fragments without spin. Its barriers differed from our DFT code's by a mean 0.004 eV (0.6% of their mean size), and by at most 0.03."], "outcome": "The top is a saddle that was converged on DFT's forces, with a negative curvature along its mode. DFT relaxations from its two sides gave the structures before and after it. Those could stop at 0.05 eV/Å, so either may be a shelf and no true minimum.", "top_above_the_reactants_eV": {"rev-vdW-DF2": 1.15, "r²SCAN+rVV10": 1.21, "optB88-vdW": 1.21, "RPBE": 1.24, "range": "0.09 eV, 7% of their mean size (0.06 eV without RPBE)"}, "reaction_energy_eV": {"rev-vdW-DF2": -0.11, "r²SCAN+rVV10": -0.15, "optB88-vdW": -0.05, "RPBE": -0.17, "range": "0.12 eV, 100% of their mean size (0.10 eV without RPBE)", "signs": "agree"}, "rates": {"about": "By transition-state theory, at kT/h over the highest in free energy of the top and the two sides, with no tunnelling, diffusion or count of equivalent paths. Where two fragments meet, a constant is per site, and is to be multiplied by both coverages. The adsorbate's atoms vibrate harmonically on a rigid slab, with imaginary modes and those under 50 cm⁻¹ raised to that, which understates the entropy of what is loosely bound.", "°C": [200, 300, 400], "forward": {"rev-vdW-DF2_zero_point_change_to_the_top_eV": -0.17, "rev-vdW-DF2_prefactor_over_the_top_at_300_°C_per_s": "5.8e+12", "log10_rate_constant_per_s": {"rev-vdW-DF2": [2.3, 4.2, 5.5], "r²SCAN+rVV10": [1.6, 3.6, 5.0], "optB88-vdW": [1.6, 3.6, 5.0], "RPBE": [1.3, 3.3, 4.8], "range": [1.0, 0.9, 0.7], "range_without_RPBE": [0.7, 0.6, 0.5]}}, "backward": {"rev-vdW-DF2_zero_point_change_to_the_top_eV": -0.13, "rev-vdW-DF2_prefactor_over_the_top_at_300_°C_per_s": "5.0e+12", "log10_rate_constant_per_s": {"rev-vdW-DF2": [0.7, 2.8, 4.3], "r²SCAN+rVV10": [-0.4, 1.9, 3.6], "optB88-vdW": [0.7, 2.8, 4.3], "RPBE": [-1.0, 1.5, 3.1], "range": [1.7, 1.3, 1.2], "range_without_RPBE": [1.1, 0.9, 0.7]}}}, "in_rev-vdW-DF2": {"apart": {"CH2CHCH(CH2)O*": "C to 1 Ir (×3); O to 2 Ir", "O*": "O to 2 Ir", "CH2CCH(CH2)O*": "C to 1 Ir (×2); C to 2 Ir; O to 1 Ir", "OH*": "O to 2 Ir"}, "along_the_path": {"before": {"eV_against_the_top_on_the_structures_mesh": -1.15, "parting_C4–H5_Å": 1.1, "forming_H5–O12_Å": 2.28, "bonded": "C to 1 Ir (×3); O to 2 Ir (×2)"}, "top": {"eV_against_the_top_on_the_structures_mesh": 0.0, "parting_C4–H5_Å": 1.53, "forming_H5–O12_Å": 1.15, "bonded": "C to 1 Ir (×3); O to 2 Ir (×2)"}, "after": {"eV_against_the_top_on_the_structures_mesh": -0.24, "parting_C4–H5_Å": 2.38, "forming_H5–O12_Å": 0.98, "bonded": "C to 1 Ir (×3); O to 2 Ir (×2)"}}, "at_the_top": {"bonds_to_the_slab_Å": {"C1–Ir(s)": [2.24], "C4–Ir(s)": [2.05], "C8–Ir(s)": [2.12], "O11–Ir(s)": [2.1, 2.11], "O12–Ir(s)": [2.04, 2.06]}, "own_bonds_Å": {"C1–C4": 1.42, "C4–C6": 1.5, "C6–C8": 1.53, "C6–O11": 1.46, "H5–O12": 1.15}, "bader_charge_e": -1.21, "bader_charges_e": {"C1": -0.11, "C4": -0.28, "C6": 0.45, "C8": -0.14, "O11": -0.9, "O12": -0.88}, "work_function_eV": {"clean": 5.81, "with_it": 5.19}, "d_band_centre_of_the_bonded_atoms_when_clean_eV": -2.02, "largest_move_of_a_slab_atom_Å": 0.11, "wavenumbers_cm-1": "1128i 121 161 225 310 322 354 365 382 454 469 496 525 572 690 711 730 809 865 928 942 1051 1057 1075 1155 1212 1222 1261 1326 1378 1437 2873 2945 2987 2994 3076", "structure_Å": "C1 0.00 0.00 2.22; H2 -0.80 -0.64 2.61; H3 1.01 -0.38 2.40; C4 -0.21 1.39 2.00; H5 1.21 1.96 1.88; C6 -1.49 2.08 2.37; H7 -1.47 2.40 3.44; C8 -2.73 1.21 2.12; H9 -2.65 0.25 2.66; H10 -3.62 1.73 2.48; O11 -1.60 3.33 1.62; O12 2.31 2.04 1.55; Ir(s) -0.22 0.66 0.08; Ir(s) -2.96 0.71 0.07; Ir(s) -0.22 3.48 0.04; Ir(s) -3.01 3.46 0.05; Ir(s) 2.54 0.65 0.07; Ir(s) 2.51 3.49 0.09"}}, "run_times": ["a search for a fragment's poses with the learned potential PET-MAD (91 atoms): 749 s on 16 vCPUs (Intel Xeon).", "a search for a step's saddles with the learned potential PET-MAD (92 atoms): 1,223 s on 16 vCPUs (AMD EPYC).", "rev-vdW-DF2 search for a saddle and its ends in our DFT code, with the learned potential PET-MAD choosing the steps (92 atoms): 1,008 s on 16 vCPUs (Intel Xeon).", "rev-vdW-DF2 relaxation of a slab in our DFT code (80 atoms): 58 s on 16 vCPUs (Intel Xeon).", "rev-vdW-DF2 single point on a slab in our DFT code, with a search for lower electronic states, 3 runs (80 to 92 atoms): 29 to 1,328 s each on 16 vCPUs (AMD EPYC, Intel Xeon).", "r²SCAN+rVV10 single point on a slab in our DFT code, with a search for lower electronic states, 2 runs (80 to 92 atoms): 193 to 204 s each on 16 vCPUs (AMD EPYC).", "optB88-vdW single point on a slab in our DFT code, with a search for lower electronic states, 2 runs (80 to 92 atoms): 49 to 80 s each on 16 vCPUs (AMD EPYC).", "RPBE single point on a slab in our DFT code, with a search for lower electronic states, 2 runs (80 to 92 atoms): 56 to 107 s each on 16 vCPUs (AMD EPYC, Intel Xeon).", "searches for saddles and their ends with a learned potential, and not DFT (92 atoms): 5 s on one shared H100.", "rev-vdW-DF2 force constants of an adsorbate by finite differences in our DFT code, 2 runs (92 atoms): 871 to 2,579 s each on 16 vCPUs (AMD EPYC, Intel Xeon)."]}